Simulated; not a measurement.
{"formula": "FePd3", "space_group": "Pmmn", "property": "relaxed structure and formation energy", "method": {"name": "r²SCAN", "program": "dft", "known_error": "On magnetic metals in our tests, it missed measured formation enthalpies by 0.08 eV per atom and volumes by 2% on average. Its competing phases and elements may have used one too. Put on one zero, their energies agreed within 0.13 meV per atom in nine of ten, but about one magnetic run in fifty ended in another state."}, "notes": ["A learned potential took the relaxation's first steps, and DFT finished it. No distortion of lower symmetry was looked for, except any that an order of spins or orbitals brings, so the crystal may be unstable against one.", "The hull is built from a list of measured and predicted phases of these elements, in the same method. Most of those were relaxed by a learned potential and then loosely by DFT, which in a few left the potential's cell as it was.", "In our tests the cohesive energies of 22 transition metals missed by 0.4 eV per atom on average, and a compound carries its elements' errors in proportion.", "The states at the Fermi level are averaged over about 0.1 eV.", "A label such as Pd1 counts that element's sites, in the structure's order.", "The formation energy is relative to ferromagnetic bcc Fe and fcc Pd (ferromagnetic in r²SCAN, unlike the real metal; the moments lower it by about 10 meV per atom).", "r²SCAN puts the magnetic metals Cr, Fe and Co too low in energy beside many of their compounds, so one that has been made can seem unstable, most of all where that element is among its competing phases. In our tests, the formation energies of CoSb, Co₂P, Zr₂Co, HfCo₂, FeGe, FeSi and Cr₃Si lay about 0.1 to 0.2 eV per atom above measured ones, but those of Pt's alloys with Cr or Fe (CrPt₃, FePt, FePt₃ and Fe₃Pt) lay about as far below.", "r²SCAN can give a metal moments that are too large, or that the real one lacks, and can choose the wrong order."], "values": {"formation_energy_eV_per_atom": -0.146, "energy_above_hull_meV_per_atom": 12, "cohesive_energy_eV_per_atom": 4.39, "band_gap_eV": 0.0, "states_at_fermi_level_per_eV_per_atom": 0.42, "unenhanced_sommerfeld_coefficient_mJ_per_K2_per_mol_of_atoms": 0.99, "density_g_per_cm3": 10.83, "volume_Å3_per_atom": 14.38, "magnetic_order": "ferromagnetic", "kind_of_order_is_decided_in_this_method": true, "net_moment_μB_per_formula_unit": 4.24, "dimensions_of_bonding": 3, "is_polar": false, "nearest_neighbours_Å": {"Fe–Pd": 2.71, "Pd–Pd": 2.71}, "neighbours": {"Fe": "12 Pd at 2.71 to 2.75 Å [anticuboctahedron]", "Pd1": "8 Pd (6 at 2.71 and 2 at 2.78 Å) and 4 Fe (2 at 2.72 and 2 at 2.75 Å) [anticuboctahedron]", "Pd2": "8 Pd at 2.71 to 2.78 Å and 4 Fe (2 at 2.71, 1 at 2.73 and 1 at 2.74 Å) [anticuboctahedron]"}, "shortest_distances_of_other_pairs_Å": {"Fe–Fe": 3.88}, "lowest_mixture_of_other_formulas": [{"formula": "Fe2Pd7", "space_group": "Fmmm", "share_of_atoms": 0.75, "formation_energy_eV_per_atom": -0.157, "structure_is_by_analogy": true}, {"formula": "FePd2", "space_group": "I4/mmm", "share_of_atoms": 0.25, "formation_energy_eV_per_atom": -0.161, "structure_is_from": "Alexandria"}], "energy_above_that_mixture_meV_per_atom": 12}, "measured": ["Measured on FePd3 (Pm-3m): Sommerfeld coefficient 8.17 mJ/(K²·mol of atoms) (atomically ordered alloy).", "Measured on FePd3 (Pm-3m): band gap 0 eV (a metal, no gap).", "Measured on FePd3 (Pm-3m): formation enthalpy -63.99 kJ/mol (high-temperature direct synthesis calorimetry).", "Measured on FePd3 (Pm-3m): formation enthalpy -63.99 kJ/mol, or -0.1658 eV/atom (high-temperature direct synthesis calorimetry).", "Measured on FePd3 (Cu3Au type, Pm-3m): saturation moment per atom 1 μB (approximate value).", "Measured on FePd3 (Pm-3m): saturation moment per atom 1.147 μB (experimental moment per unit cell).", "Measured on Pd3Fe (Cu3Au type, Pm-3m): saturation moment per atom 1.1 μB (polycrystal, atomically ordered, extrapolated to 0 K, magnetisation)."], "structure": {"origin_choice": 2, "cell": {"a": 4.412, "b": 5.508, "c": 4.734}, "sites": [["Fe", "2a", 0.25, 0.25, 0.1709], ["Pd", "2b", 0.25, 0.75, 0.1633], ["Pd", "4e", 0.25, 0.001, 0.6715]], "relaxed_in": "r²SCAN", "before_relaxation": {"source": "a calculated one from the Alexandria database", "space_group": "Pmmn", "origin_choice": 2, "cell": {"a": 4.445, "b": 5.556, "c": 4.774}, "sites": [["Fe", "2a", 0.25, 0.25, 0.1694], ["Pd", "2b", 0.25, 0.75, 0.1621], ["Pd", "4e", 0.25, 0.001, 0.6708]]}}, "notes_on_the_results": {"notes": ["Another structure of this formula, one from the Materials Project in space group Pm-3m, lies 10 meV per atom below the crystal. That structure has a formation energy of −0.156 eV per atom and 14.4 Å³ per atom, and is listed with 4 atoms in its primitive cell. On its own mesh of k-points, that structure's gap is zero in r²SCAN. The Materials Project or the COD lists a sample in that space group."]}, "run_times": {"relaxation_and_ground_state": ["The learned potential PET-OMat, first guess at the structure, which DFT may not use (8 atoms): 10 s on 4 vCPUs (AMD EPYC).", "r²SCAN single point, 7 runs: from 10 s (8 atoms, 256 k-points, light settings) to 33 s (16 atoms, 128 k-points, spin-polarised, light settings) on 4 vCPUs (AMD EPYC), summing to 2.1 min.", "r²SCAN single point, 9 runs (spin-polarised): from 11 s (16 atoms, 128 k-points, light settings) to 44 s (32 atoms, 64 k-points, light settings) on 16 vCPUs (AMD EPYC), summing to 2.9 min.", "r²SCAN relaxation, 3 runs (spin-polarised): from 17 s (8 atoms, 336 k-points, 5 steps) to 26 s (8 atoms, 784 k-points, 4 steps) on 16 vCPUs (AMD EPYC), summing to 61 s.", "r²SCAN single point with band energies (8 atoms, 784 k-points, bands at 320 k-points, spin-polarised): 27 s on 16 vCPUs (AMD EPYC).", "Together these used 78 vCPU-minutes."]}}